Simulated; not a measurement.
{"formula": "Ce2FeO2S2", "space_group": "C2/m", "property": "electric field gradients and quadrupole couplings", "method": {"name": "r²SCAN", "program": "dft", "known_error": "In our tests on 74 crystals, none a known magnet or with a U, 83 quadrupole couplings lay typically 10% from the measured ones, but small ones can be far off, and in four salts with nearly degenerate d orbitals Fe's Mössbauer splittings were mostly 1.6 to 3 times too large."}, "notes": ["The gradients are for atoms at rest. Vzz is the tensor's principal value of largest size. A coupling is the size of eQVzz/h, for the isotope's tabulated quadrupole moment Q (Stone, IAEA, INDC(NDS)-0833, 2021).", "Spin–orbit coupling is left out, which can move the gradients at and beside Ce. In our tests it moved some heavy elements' by next to nothing, and Bi's in Bi₂Se₃ by over half.", "The gradients are those of the magnetic state, whose order, uneven filling of the orbitals or slight distortion can give a site a gradient or an asymmetry that the structure's symmetry forbids. Where it makes a site's atoms differ, the largest is given. An NQR line leaves out the hyperfine field of that order, which would split it.", "The remaining notes are on the crystal's structure and ground state.", "r²SCAN leaves the 4f electron of trivalent Ce at the Fermi level, which can make an insulator a metal. A partly filled 4f shell has several states in r²SCAN, and a calculation can end in one that is up to 0.1 eV per atom above the lowest.", "Beside the open 4f shell of trivalent Ce, Eu or Yb, the gap in r²SCAN usually opens at the 4f levels, and was 4 to 8 times too narrow in our tests on five oxides.", "r²SCAN can choose the wrong magnetic order, or give one to a crystal that really has none.", "r²SCAN puts the magnetic metals Cr, Fe and Co too low in energy beside many of their compounds, so this crystal's energy above the hull may be too high."], "structure": {"cell": {"a": 11.171, "b": 3.856, "c": 6.852, "beta": 121.5}, "sites": [["Ce", "4i", 0.1889, 0, 0.7269], ["Fe", "2a", 0, 0, 0], ["O", "4i", 0.1934, 0, 0.0818], ["S", "4i", 0.4392, 0, 0.6817]], "relaxed_in": "r²SCAN", "starting_structure": "a calculated one from the Alexandria database"}, "values": {"sites": {"Ce": {"Vzz_1e21_V_per_m2": null}, "Fe": {"Vzz_1e21_V_per_m2": 5.03, "asymmetry": 0.23}, "O": {"Vzz_1e21_V_per_m2": 2.1, "asymmetry": 0.29, "Vzz_axis": "towards a neighbouring Fe", "isotope": "17O", "quadrupole_coupling_size_MHz": 1.3, "highest_NQR_line_MHz": 0.384}, "S": {"Vzz_1e21_V_per_m2": 1.4, "asymmetry": 0.63, "isotope": "33S", "quadrupole_coupling_size_MHz": 2.36, "highest_NQR_line_MHz": 1.25}}}, "ground_state": {"method": "r²SCAN", "program": "dft", "energy_above_hull_meV_per_atom": 83, "magnetic_order": "antiferromagnetic"}, "notes_on_the_results": {"notes": ["In 10²¹ V/m², Vzz comes out as +12.4 (asymmetry 0.42) at Ce. That isn't given as a value, since the f shell may be partly filled, and this calculation can't be relied on for which of its orbitals are filled.", "By Löwdin's projections, O's p orbital along the axis of Vzz holds 1.65 electrons, and the two across it 1.66 each on average. These counts move charge from anions to cations, so they compare only between sites with like neighbours, and to about 0.03 electron. In our tests an imbalance of under 0.2 electron followed the gradient poorly."]}, "run_times": {"this_property": ["r²SCAN single point with electric field gradients (14 atoms, 180 k-points, spin-polarised): 5.0 min on 16 vCPUs (Intel Xeon).", "r²SCAN single point (14 atoms, 180 k-points, spin-polarised): 6.6 min on 16 vCPUs (Intel Xeon).", "Together these used 3.1 vCPU-hours."]}}